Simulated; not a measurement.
{"formula": "Ti2NiIr", "space_group": "Fm-3m", "property": "surface energy and work function", "of": {"face": "(1 1 1)", "termination": "half a plane of Ni, with Ti at 0.88 Å beneath it as cut"}, "method": {"name": "r²SCAN on a slab", "program": "dft", "known_error": "In our r²SCAN tests, work functions were 0.2 eV too low on average and up to 0.7 (37 faces of 16 crystals), and five elements' mean surface energies within 21% of measurement; compounds' are untested."}, "notes": ["The slab has no spin, so any moment that Ni would take up at the face is left out.", "The surface stress is rough: in our test on one face of a metal, it went from 0.8 to 1.9 N/m with the mesh and the thickness.", "The cut leaves half of one plane on each side, and a face that ends in a whole plane can have very different values.", "The cut breaks 24.8 Ti–Ni (2.64 Å), 18.6 Ni–Ir (3.05 Å), 18.6 Ti–Ti (3.05 Å) and 12.4 Ti–Ir (2.64 Å) bonds per nm², for the two new faces together.", "The slab is bare and stoichiometric. A learned potential (PET-OMat) chose its cut and starting positions, from which r²SCAN relaxed it, with its middle held. A reconstruction may have been missed, and no other thickness was tried.", "The values leave out spin–orbit coupling."], "structure": {"cell": {"a": 6.099}, "sites": [["Ti", "8c", 0.25, 0.25, 0.25], ["Ni", "4a", 0, 0, 0], ["Ir", "4b", 0.5, 0.5, 0.5]], "relaxed_in": "r²SCAN", "starting_structure": "a calculated one from the Alexandria database", "slab": {"atoms": 32, "thickness_A": 14.1, "surface_cell": {"a": 4.31, "b": 7.47, "gamma": 90.0}}}, "values": {"surface_energy_J_per_m2": 1.89, "work_function_eV": 3.46, "tensile_surface_stress_averaged_over_directions_N_per_m": 2.8, "outer_atoms_move_out_from_slab_middle_A": {"Ni": -0.48}}, "ground_state": {"method": "r²SCAN", "program": "dft", "energy_above_hull_meV_per_atom": 37, "magnetic_order": "none"}, "notes_on_the_results": {"notes": ["Another cut of this face gives 1.9 J/m², as the mean of its two sides."]}, "run_times": {"this_property": ["The learned potential PET-OMat, first guess at the structure, which DFT may not use (4 atoms): 9 s on 4 vCPUs (AMD EPYC).", "The learned potential PET-OMat, screening and relaxations of candidate slabs, 3 runs (at most 112 atoms): from 37 s (1 face) to 1.7 min (8 faces) on 16 vCPUs, summing to 2.9 min.", "r²SCAN relaxation in a fixed cell, 5 runs (cell with vacuum): from 22 s (28 atoms, 54 k-points, 5 steps) to 1.7 min (40 atoms, 45 k-points, 6 steps) on 16 vCPUs, summing to 4.2 min.", "r²SCAN single point, 6 runs: from 23 s (28 atoms, 117 k-points, cell with vacuum) to 2.2 min (40 atoms, 91 k-points, cell with vacuum) on 16 vCPUs, summing to 5.6 min.", "r²SCAN single point, 4 runs: from 42 s (4 atoms, 3,211 k-points) to 86 s (4 atoms, 3,627 k-points) on 4 vCPUs (Intel Xeon), summing to 4.0 min.", "Together these used 3.7 vCPU-hours.", "These runs were for 5 cuts of its faces together."]}}